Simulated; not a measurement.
{"formula": "Al2O3", "space_group": "Pna2_1", "property": "point defect", "of": {"defect": "Ti on Al's site", "site": ["Al", "4a", 0.1732, 0.0305, 0]}, "method": {"name": "HSE06 supercell at one k-point, with the atoms held where r²SCAN left them after a search in PBEsol, and corrected for its size", "program": "VASP 6.6.1, with our DFT code for the band gap and the permittivities, and pydefect 0.10.1 for the correction", "known_error": "Twenty donors' levels were 0.13 eV from measured ones on average, but the eight deeper than 0.1 eV were 0.3 off and the worst 1.2."}, "notes": ["Where Ti has a partly filled d or f shell, its levels are less sure, since its structures and spins are r²SCAN's, and a hybrid too can misplace such a shell.", "Each charge's spin was chosen in PBEsol, at a k-point that splits degenerate levels, so a higher one may be the true one. Only the nearest neighbours are listed, so longer bonds may be left out.", "The remaining notes are on the crystal's structure and ground state.", "A real form can lie above another if it is made at high pressure or temperature. DFT can also misrank two forms, as r²SCAN puts rutile above anatase, and hcp Co above bcc.", "The gap in r²SCAN is typically 20 to 30% too narrow, by our tests."], "caution": "Some of these results are doubtful; see the notes after them.", "structure": {"cell": {"a": 4.837, "b": 8.312, "c": 8.937}, "sites": [["Al", "4a", 0.1732, 0.0305, 0], ["Al", "4a", 0.1837, 0.66, 0.0098], ["Al", "4a", 0.1861, 0.346, 0.7881], ["Al", "4a", 0.177, 0.3476, 0.2007], ["O", "4a", 0.0204, 0.8243, 0.1288], ["O", "4a", 0.0216, 0.4881, 0.6353], ["O", "4a", 0.0186, 0.1685, 0.1411], ["O", "4a", 0.1567, 0.6686, 0.3742], ["O", "4a", 0.157, 0.999, 0.4054], ["O", "4a", 0.1567, 0.3388, 0.3997]], "relaxed_in": "r²SCAN", "starting_structure": "a measured one from the Crystallography Open Database"}, "values": {"host_band_gap_eV": 7.0, "stable_charges": [1, 0, -1], "transition_levels": [{"charges": "+1/0", "above_valence_band_eV": 3.84, "below_conduction_band_eV": 3.16}, {"charges": "0/-1", "above_valence_band_eV": 6.15, "below_conduction_band_eV": 0.85}]}, "ground_state": {"method": "r²SCAN", "program": "our DFT code", "energy_above_hull_meV_per_atom": 25, "magnetic_order": "none"}, "notes_on_the_results": {"notes": ["Charges from +1 to −3 were calculated, in a supercell of 80 atoms whose images lie 9.6 Å apart. There, at one mean-value k-point, away from Γ, VASP relaxed 23 defect structures with PBEsol, and then, with r²SCAN, the best at each charge that the defect held. A relaxation stops, often at its first step in the second functional, once it is predicted to gain under 4 meV more in the first or 8 meV in the second, and that gain is counted. One that runs out of steps may have up to 50 meV left. The size correction (after Kumagai and Oba) uses a static permittivity of 11.0 to 11.5 by axis. Of three sites it is on the one that is lowest at a charge of +1, by 0.64 and 0.73 eV in PBEsol. Its other charges were started only there, and on another site its levels may differ. Of the four sites that Al has, only three were calculated.", "VASP then ran HSE06 on four of the defect's structures and on the perfect cell, with the atoms held. Those are the states that were stable in r²SCAN or might become so, and the hybrid hasn't tested any other charge. The valence-band top is the perfect cell's highest level, moved by r²SCAN's step from its k-point to the true top, and the gap of 7.0 eV is HSE06's by our DFT code.", "As the Fermi level rises through the gap, the defect's charge goes from +1 to 0, then −1. (+1/0) lies 3.84 eV above the valence-band top and 3.16 eV below the conduction-band bottom. (0/−1) lies 6.15 eV above the valence-band top and 0.85 eV below the conduction-band bottom.", "Counting from the valence-band top, the study from r²SCAN's energies, in the same gap, has (+1/0) at 4.30 eV; (0/−1) at 6.28 eV.", "At a charge of +1, it has 6 O at 1.80 to 2.21 Å, where Al had 6 O at 1.81 to 2.19 Å. At a charge of 0, with one unpaired electron and 95% of the atoms' spin on one Ti, it has 6 O at 1.87 to 2.25 Å, where Al had 6 O at 1.81 to 2.19 Å. At a charge of −1, with two unpaired electrons and 96% of the atoms' spin on one Ti, it has 6 O at 2.00 to 2.30 Å, where Al had 6 O at 1.81 to 2.19 Å.", "HSE06 often makes so wide a gap too narrow, by a few tenths of an eV or, in the widest, by over 2 eV, so levels may lie further from one edge or both than is given, and one just inside the true gap may be missed.", "The remaining notes are on the crystal's structure and ground state.", "The crystal lies 25 meV per atom above another structure of this formula, a measured one (COD 2300448) in space group R-3c."]}, "run_times": {"this_property": ["Our DFT code, r²SCAN single point (40 atoms, 24 k-points): 17 s on 4 vCPUs (AMD EPYC).", "Our DFT code, HSE06 single point (40 atoms, 16 k-points): 67 s on 16 vCPUs (AMD EPYC).", "Our DFT code, r²SCAN single point with band energies (40 atoms, 54 k-points, bands at 4 k-points): 10 s on 16 vCPUs (AMD EPYC).", "Our DFT code, r²SCAN DFPT Γ-point phonons, permittivity and Born charges with their ground state (40 atoms, 24 k-points, further k-points of its own for the field's response): 94 s on 16 vCPUs (AMD EPYC).", "pydefect, finite-size charge corrections, 27 runs: 2 to 4 s each on 4 vCPUs, summing to 67 s.", "Its runs, timed or not, include those on the perfect crystal, and the semilocal search for the defect's structures."]}}